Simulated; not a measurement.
{"formula": "Sr2Cu4AsP3", "space_group": "P-4m2", "property": "optical response and colour of a metal", "method": {"name": "r²SCAN", "program": "dft", "known_error": "In our tests on 21 metals, its reflectance near 633 nm missed the measured one by 4 percentage points in the median, but by 19 to 28 in copper, TiN and AuAl₂, and in an earlier test by 38 in VN."}, "notes": ["The spectrum is that of independent particles, without local fields or spin–orbit coupling. The free electrons' damping isn't calculated, but taken as 0.1 eV. The transitions between bands are smeared by 0.1 eV, and their lifetimes, which would smooth peaks and dips, are left out.", "A reflectance is a flat surface's at normal incidence, and the colour is that of its mirror reflection in daylight. They and ε are means over polarisations. The film is free-standing and has that mean ε, and the sunlight is AM1.5G. The sphere is far smaller than the wavelength, and a value for a range is a mean over photon energy. The dip is the lowest clear local minimum from 390 to 750 nm, and its place is only rough.", "r²SCAN puts the filled d bands of Cu too high, so any transitions from them begin too low, in a true metal by some tenths of an eV.", "The lowest plasmon is taken as the first energy at which ε₁ rises through zero with an ε₂ under 2, or under 5 if that zero is sharp. The strongest peak of energy loss can lie far higher. Over 8 eV ε₁ often grazes zero, so the plasmon can be many eV wide, and another zero could have counted. Its energy hasn't been tested against measurement."], "structure": {"cell": {"a": 4.192, "c": 9.796}, "sites": [["Sr", "2g", 0, 0.5, 0.2443], ["Cu", "1a", 0, 0, 0], ["Cu", "1b", 0.5, 0.5, 0], ["Cu", "2g", 0, 0.5, 0.6294], ["As", "1c", 0.5, 0.5, 0.5], ["P", "1d", 0, 0, 0.5], ["P", "2g", 0, 0.5, 0.8705]], "relaxed_in": "r²SCAN", "starting_structure": "a calculated one from the Alexandria database"}, "values": {"unscreened_plasma_energy_of_free_electrons_eV": 4.62, "least_unscreened_plasma_energy_over_polarisations_eV": 2.51, "polarisation_of_plasmon_and_onset": "across c", "lowest_plasmon_eV": 15.09, "interband_onset_eV": null, "reflectance_percent": {"450 nm": 36, "550 nm": 25, "633 nm": 36, "650 nm": 39}, "permittivity_at_633_nm": {"ε1": 2.4, "ε2": 4.1}, "dip_in_reflectance": {"wavelength_nm": 540, "reflectance_percent": 25}, "interband_ε2": {"0.5 eV": 36, "0.75 eV": 20, "1 eV": 14, "1.25 eV": 6.3, "1.5 eV": 4.4, "2 eV": 3.7, "3 eV": 12, "5 eV": 8.9}, "colour_CIELAB": {"L*": 60, "a*": 13, "b*": -10, "C*": 16}, "sunlight_absorbed_by_an_opaque_piece_percent": 50, "daylight_through_a_10_nm_film_percent": 62, "width_of_hyperbolic_range_eV": 0.45, "absorption_of_a_small_sphere_in_water_um2_per_um3": {"400 to 700 nm": 15, "700 to 1350 nm": 10}, "mean_interband_ε2_from_800_to_2500_nm": 14}, "ground_state": {"method": "r²SCAN", "program": "dft", "energy_above_hull_meV_per_atom": 32, "magnetic_order": "none"}, "notes_on_the_results": {"notes": ["The free electrons' plasma energy is 4.62 eV (5.4 across c and 2.5 along c). The plasmon is given for light polarised across c, where the crystal conducts best. That polarisation's ε₁ first rises through zero at 2.08 eV, but with an ε₂ of 4.4 that is too damped to count as a plasmon. With such a loss a zero counts only if its width is under a fifth of its energy, and this one's width is 0.68 eV. The lowest zero that is sharp, or has little loss, is the plasmon at 15.09 eV.", "Up to 8 eV, the mean ε₂ of the transitions between bands has local peaks of 14 at 3.4 eV and 7.1 at 6.9 eV. For light polarised across c, the ε₂ of the transitions between bands is already over 1 at 0.3 eV, the lowest energy that is looked at, so no onset is given. A clear window, in which it stays under 1 just above the plasmon, is looked for only where the plasmon lies under 5 eV.", "At 633 nm, by axis, ε is −1.7 + 4.8i across c and 11 + 2.6i along c. Depending on the polarisation, it reflects 40% across c and 29% along c, a contrast of 11 points.", "Between 0.5 and 5 eV, a small sphere of it in water absorbs with its most prominent peak at 1.93 eV, where its cross-section for each volume is 27 μm² per μm³ and ε is −2.1 + 4.9i for the polarisation that absorbs most. By 5 eV that cross-section has risen further, to 53. The sphere's plasmon needs ε₁ near −3.5 and a small ε₂.", "From 1.24 eV to 1.69 eV the crystal is hyperbolic: ε₁ is negative for one polarisation and positive for another, and in both larger in size than ε₂. The loss matters least at 1.37 eV, where ε is −15 + 7.8i across c and 4.4 + 2.4i along c. Its lower end is set by the positive ε₁, and just beyond it ε is 2.4 + 2.6i along c. Its upper end is set by the negative ε₁, and just beyond it ε is −5.5 + 5.6i across c."]}, "run_times": {"this_property": ["r²SCAN single point with independent-particle optics (10 atoms, 384 k-points, 192-point k-mesh for the optics, 127 bands, k·p interpolation between the k-points): 79 s on 4 vCPUs (AMD EPYC)."]}}